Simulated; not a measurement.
{"fragment": "TiCl", "formula": "TiCl", "face": "Al₃Ti(110)", "about": "Part of a network of reactions for the thermal atomic layer deposition of Al3Ti on itself. The slab was cut from the crystal at rev-vdW-DF2's lattice (a = 3.833, c = 8.610 Å), and is 8.1 Å thick, with its lowest 57% of atoms held and Al outermost. In rev-vdW-DF2 it had the lowest surface energy of 23 endings of 9 low-index faces that aren't polar, each in its smallest cell, at chemical potentials midway between those of the film's equilibria with its two neighbouring solids. In rev-vdW-DF2's tests of this slab with Cl, CO and an adatom, a finer k-mesh than the energies' moved an energy of adsorption by up to 0.03 eV (1.9%), a wider cell (where the site was the same) by 0.007 eV (0.5%), and more held layers by 0.07 eV (4.5%), where the percentages are of those energies' mean size.", "method": "Plane-wave PAW DFT. rev-vdW-DF2 made the structures and vibrations, from starts that learned potentials proposed, and r²SCAN+rVV10, optB88-vdW and RPBE are single points on those structures. optB88-vdW is close kin to rev-vdW-DF2, so their agreement shows little, and RPBE has no dispersion, so it binds large fragments too weakly. A star marks what is adsorbed. Each fragment is alone in its cell on a clean face, where a film that grows is crowded and rough. Energies are electronic, with no zero-point energy unless they say so. The slab is Al66Ti18, with its lowest 48 atoms held, in a cell of 1.40 nm² by 25 Å, with a dipole correction. Its k-mesh is 2×2 shifted for structures and 3×3 shifted for energies, which are extrapolated from a Gaussian smearing of 0.2 eV. Each energy had a search for lower electronic states. rev-vdW-DF2's also tested for a magnet, and the other methods have spin only where it found one. Free molecules and solids were relaxed in rev-vdW-DF2 too, in cells and meshes of their own, and each method has one cutoff for them and the slab. Atoms count as bonded within 1.22 times the sum of their covalent radii plus 0.1 Å, and hollows of different stacking aren't told apart. Wavenumbers are with the slab held still, so by the reduced mass the stretch of a bond to one of its atoms is too low, by up to about half where that atom is much the lighter.", "search": "The learned potential PET-MAD relaxed 40 starts, which were made by docking it at random sites. It then tried 16 changes to the lowest. Another learned potential relaxed 48 more starts. DFT relaxed 3 of the proposed structures.", "known_errors": ["Against 9 binding energies of H, O and small molecules on Ru, Rh and Ir, derived from measurements, the mean absolute error was 0.33 eV (29% of the mean size) in rev-vdW-DF2, 0.49 (43%) in r²SCAN+rVV10, 0.33 (29%) in optB88-vdW and 0.29 (25%) in RPBE. In rev-vdW-DF2, all of them were too strong. RPBE's error is mostly that of NH₃ and two alkanes, which it binds too weakly or not at all. In rev-vdW-DF2, 7 differences between them of over 0.2 eV (0.61 on average) were 25% off, and 100% had the right sign. So rev-vdW-DF2 missed our pass mark (0.2 eV and 25%, with differences under 50% off and 85% right in sign). Trends between faces are barely tested. No measured case had a halogen, a precursor or a large ligand, or was on Mo or a compound.", "In all 26 whole reactions that were checked against tabulated enthalpies (of metal halides, carbonyls and RuO₄), all four methods put the way from the gaseous precursor to the film too far uphill, by a mean 1.6 to 1.9 eV a molecule (47% to 57% of the mean size). Their spread doesn't show this error, and how it's shared among the steps is unknown.", "A random 75 early fragments were searched again, about three times as hard and from another seed. In rev-vdW-DF2 that found a state over 0.1 eV lower (3% of a mean formation energy) in 6 of them, by at most 0.8 eV. The larger ones among them had had about 50 to 65 starts on PET-MAD, where later ones have 112."], "formation_energy_eV": {"reaction": "Ti(solid) + HCl(g) → TiCl* + 0.5 H2(g)", "rev-vdW-DF2": -1.54, "r²SCAN+rVV10": -1.92, "optB88-vdW": -1.62, "RPBE": -1.53, "range": "0.39 eV, 24% of their mean size (0.38 eV without RPBE)", "signs": "agree"}, "in_rev-vdW-DF2": {"bonded": "Ti to 5 Al", "bonds_to_the_slab_Å": {"Ti1–Al(s)": [2.64, 2.79, 2.79, 2.79, 2.79]}, "own_bonds_Å": {"Ti1–Cl2": 2.22}, "bader_charge_e": 0.42, "bader_charges_e": {"Ti1": 1.04, "Cl2": -0.62}, "work_function_eV": {"clean": 4.3, "with_it": 4.77}, "moment_of_the_cell_μB": 0.66, "largest_move_of_a_slab_atom_Å": 0.27, "wavenumbers_cm-1": "27 37 120 147 185 434", "poses_and_their_eV_above_it_on_the_structures_mesh": [["Ti to 5 Al", 0.0], ["Ti to 4 Al and 1 Ti; Cl to 1 Al", 0.12], ["Ti to 4 Al and 1 Ti", 0.14]], "structure_Å": "Ti1 0.00 0.00 1.27; Cl2 0.00 0.00 3.49; Al(s) 0.00 0.00 -1.37; Al(s) 1.33 -2.13 0.05; Al(s) -1.33 2.13 0.05; Al(s) -1.33 -2.13 0.05; Al(s) 1.33 2.13 0.05"}, "run_times": ["a search for a fragment's poses with the learned potential PET-MAD (86 atoms): 136 s on 16 vCPUs (AMD EPYC).", "relaxations with a learned potential, and not DFT (86 atoms): 6 s on one shared H100.", "rev-vdW-DF2 relaxation of a slab, 4 runs (84 to 86 atoms): 22 to 1,317 s each on 16 vCPUs (AMD EPYC, Intel Xeon).", "rev-vdW-DF2 single point on a slab, with a search for lower electronic states, 3 runs (84 to 86 atoms): 16 to 372 s each on 16 vCPUs (AMD EPYC, Intel Xeon).", "r²SCAN+rVV10 single point on a slab, with a search for lower electronic states, 2 runs (84 to 86 atoms): 87 to 814 s each on 16 vCPUs (AMD EPYC).", "optB88-vdW single point on a slab, with a search for lower electronic states, 2 runs (84 to 86 atoms): 23 to 371 s each on 16 vCPUs (AMD EPYC, Intel Xeon).", "RPBE single point on a slab, with a search for lower electronic states, 2 runs (84 to 86 atoms): 21 to 248 s each on 16 vCPUs (AMD EPYC, Intel Xeon).", "rev-vdW-DF2 force constants of an adsorbate by finite differences in the DFT code (86 atoms): 318 s on 16 vCPUs (Intel Xeon)."]}